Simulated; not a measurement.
{"formula": "MoSi2", "space_group": "P6_222", "property": "a dopant's or impurity's charge states, levels and formation energy", "of": {"defect": "Sn on Si's site"}, "series": ["Guests on Si's site in MoSi2 (P6_222)", "Sn on Si's site in different crystals"], "results": {"r²SCAN": {"method": {"name": "r²SCAN supercell at one k-point, searched from several starting structures in PBEsol, corrected for its size, and set against HSE06's band edges, with the energies of the states that are stable or nearly so from a larger supercell of 162 atoms at four k-points", "program": "VASP 6.6.1 for the supercells and the alignment of the band edges, and our DFT code for the host's permittivities, gap in HSE06 and competing phases, with our own scripts for the search, the relaxations and the size correction", "known_error": "As it's run here, against 16 measured levels of s and p elements on a site (12 in Si or Ge), this method was 0.09 eV off on average, or 7% of the gap (34% at worst), where guessing mid-gap is 31% off. That passed our mark. It gave no value for 2 more. For impurities of all sorts it missed our pass mark in Ge, since it lacked over a fifth of the levels and it often mistook the change from one guest to another: 29 levels were 24% of the gap off on average, and mostly too high. The tests of the method as it's run here weren't blind: the calculation, and our rules for which values count, were refined after results on those cases had been seen, though nothing was fitted to them. Formation energies were checked only for 8 interstitial 3d metals in Si, and were 0.43 eV (16%) from measured ones on average, and mostly too low.", "formation_energies": "They are VASP's, all lowered by 0.02 eV, which is our DFT code's difference from it on single points at a charge of 0, each with its own elements. That is because VASP's PAW files here are lighter."}, "values": {"host_band_gap_in_HSE06_eV": 0.54, "stable_charges": [0], "transition_levels": [], "formation_energy_with_fermi_level_at_valence_band_top_eV": {"0": 1.72, "-1": 2.6, "-2": 3.51}, "formation_energy_with_fermi_level_in_mid_gap_eV": 1.72, "growth_for_these_energies": {"favours_the_defect": "most", "chemical_potentials_from_elements_at_0_K_eV": {"Sn": 0.0, "Si": -0.49}, "in_equilibrium_with": ["elemental Sn", "solid Mo₅Si₃ from the Materials Project"]}}, "bader_charges": {"method": "Bader's partition of r²SCAN's density in our DFT code, on VASP's structures and spins, in units of e. They are usually much smaller than formal charges.", "doubt": "For this defect, or for many in silicon, our DFT code warned of the partition, or left some electrons in basins without a nucleus. So all these charges may be far off.", "by_the_cell's_charge": {"0": {"guest": 0.22, "atom_that_it_replaces": -0.09, "nearest_neighbours": [{"element": "Mo", "count": 5, "mean_charge": 0.14, "in_the_perfect_crystal": 0.18}, {"element": "Si", "count": 9, "mean_charge": -0.12, "in_the_perfect_crystal": -0.09}]}}}, "second_code": {"method": "Our DFT code repeated the stable states in r²SCAN as single points on VASP's structures and spins, with its own PAW files and its own energies of the elements. It then searched each for a lower electronic state, with the spin free and the atoms held. The structures, the band edges, any change in a larger supercell and any hydrogen-like estimate are taken from the first calculation, so those aren't checked.", "formation_energy_from_the_elements_in_mid_gap": {"VASP_eV": 2.23, "dft_eV": 2.21, "difference_as_percent": -1.0}, "search_by_charge": {"0": "It found no state more than 0.05 eV lower."}}}, "HSE06": {"method": {"name": "HSE06 supercell at one k-point, with the atoms relaxed from where r²SCAN left them after a search in PBEsol, and corrected for its size, with r²SCAN's changes of energy in a larger supercell of 162 atoms at four k-points", "program": "Our DFT code, after the semilocal runs in VASP 6.6.1, with our own scripts for the search, the relaxations and the size correction", "known_error": "As it's run here, against 18 measured levels of s and p elements on a site (13 in Si or Ge), this method was 0.08 eV off on average, or 9% of the gap (36% at worst), and mostly too high, where guessing mid-gap is 32% off. That passed our mark. For impurities of all sorts it missed our pass mark in Ge, since it lacked over a fifth of the levels and it often mistook the change from one guest to another: 30 levels were 24% of the gap off on average, and mostly too high. The tests of the method as it's run here weren't blind: the calculation, and our rules for which values count, were refined after results on those cases had been seen, though nothing was fitted to them."}, "values": {"host_band_gap_eV": 0.54, "stable_charges": [0], "transition_levels": []}}, "DD-RSH-CAM": {"method": {"name": "DD-RSH-CAM supercell at one k-point, with the atoms relaxed from where r²SCAN left them after a search in PBEsol, and corrected for its size, with r²SCAN's changes of energy in a larger supercell of 162 atoms at four k-points", "program": "Our DFT code, after the semilocal runs in VASP 6.6.1, with our own scripts for the search, the relaxations and the size correction", "known_error": "As it's run here, against 16 measured levels of s and p elements on a site (13 in Si or Ge), this method was 0.10 eV off on average, or 10% of the gap (42% at worst), and mostly too high, where guessing mid-gap is 31% off. That passed our mark. It gave no value for 2 more. For impurities of all sorts it missed our pass mark in Ge, since it lacked over a fifth of the levels and it often mistook the change from one guest to another: 30 levels were 23% of the gap off on average, and mostly too high. The tests of the method as it's run here weren't blind: the calculation, and our rules for which values count, were refined after results on those cases had been seen, though nothing was fitted to them."}, "values": {"host_band_gap_eV": 0.36, "stable_charges": [0], "transition_levels": []}}}, "agreement": "The functionals r²SCAN, HSE06 and DD-RSH-CAM agree that this defect stays neutral, with no donor or acceptor level. These results aren't independent: the hybrids start from r²SCAN's structures and spins, or from each other's, and try no other charge, and r²SCAN takes HSE06's band edges.", "formation_energy_from_the_elements_in_mid_gap": {"about": "The guest comes from its element at 0 K, and any atom that it replaces returns to its own, so no compound limits their chemical potentials. The Fermi level is in the middle of HSE06's gap, and each method has its own lowest charge there. The elements have r²SCAN's structures and magnetic orders in each method, but for weak moments and moves worth under 0.05 eV, and any change that r²SCAN found in a larger supercell is added in each. Unless it's noted otherwise, the r²SCAN and rev-vdW-DF2 values are VASP's, shifted by our DFT code's difference from it on single points in r²SCAN. The HSE06 value comes from the same code and supercells as its levels, with no dispersion forces. The rev-vdW-DF2 value comes from single points in VASP on r²SCAN's structures and spins, at each charge within 0.5 eV of the lowest in r²SCAN. HSE06's and rev-vdW-DF2's formation energies haven't been checked against measurements.", "r²SCAN": {"program": "VASP, shifted towards our DFT code", "charge": 0, "energy_eV": 2.21}, "HSE06": {"program": "our DFT code", "charge": 0, "energy_eV": 2.14, "by_charge_with_fermi_level_at_valence_band_top_eV": {"0": 2.14}}, "rev-vdW-DF2": {"program": "VASP, shifted towards our DFT code", "charge": 0, "energy_eV": 2.18}, "agreement": {"on_the_sign": "they agree", "spread_eV": 0.07, "spread_as_percent_of_the_mean_size": 3}}, "explaining_quantities": {"about": "These are for the first supercell, and the charges that came out stable, except those whose energy is only an estimate. Each functional relaxes from the last one's structure, and stops once it's predicted to gain under 8 meV more (16 in r²SCAN, after its first step), so distances may be a few hundredths of an Å off its own minimum, or still the last one's. One k-point can split bonds that should be equal, by as much as 6% for a soft centre in a narrow gap, and so a splitting of that size doesn't show a real distortion. A guest's move off its site may be false too. Orbitals are Kohn–Sham ones at the supercell's one k-point, which misses the band edges, and count from that functional's own valence-band top with no correction for the cell's charge, so they aren't transition levels. The nearest atoms needn't all be bonded.", "host_band_edges_on_r²SCAN's_structure_with_the_mean_potentials_aligned": {"r²SCAN": {"valence_band_top_eV": 0.0, "conduction_band_bottom_eV": 0.16}, "HSE06": {"valence_band_top_eV": -0.21, "conduction_band_bottom_eV": 0.32}}, "host_static_permittivity_in_r²SCAN_principal_values": [47.0, 55.0, 55.0], "r²SCAN": {"moments_and_shares": "within VASP's atomic spheres", "nearest_atoms_of_the_replaced_atom_Å": {"Si": [2.54, 2.56, 2.6, 2.66, 2.68, 3.14, 3.15], "Mo": [2.56, 2.57, 2.63, 2.64, 2.67]}, "by_charge": {"0": {"no_atom_moved_in_this_functional": true, "nearest_atoms_Å": {"Mo": [2.65, 2.66, 2.7, 2.7, 2.74], "Si": [2.65, 2.66, 2.69, 2.74, 2.75, 3.14, 3.14]}, "guest_off_its_site_Å": 0.01, "largest_move_of_a_host_atom_Å": 0.11, "the_cell's_moment_μB": 0, "highest_filled_orbital": {"eV": -0.34, "percent_on_the_guest": 0}, "lowest_empty_orbital": {"eV": 0.55, "percent_on_the_guest": 1}}}}, "HSE06": {"moments_and_shares": "Hirshfeld's and Voronoi's, in our DFT code", "nearest_atoms_of_the_replaced_atom_Å": {"Si": [2.54, 2.56, 2.6, 2.66, 2.68, 3.14, 3.15], "Mo": [2.56, 2.57, 2.63, 2.64, 2.67]}, "by_charge": {"0": {"no_atom_moved_in_this_functional": true, "nearest_atoms_Å": {"Mo": [2.65, 2.66, 2.7, 2.7, 2.74], "Si": [2.65, 2.66, 2.69, 2.74, 2.75, 3.14, 3.14]}, "guest_off_its_site_Å": 0.01, "largest_move_of_a_host_atom_Å": 0.11, "the_cell's_moment_μB": 0, "highest_filled_orbital": {"eV": -0.38, "percent_on_the_guest": 0}, "lowest_empty_orbital": {"eV": 0.93, "percent_on_the_guest": 1}}}}, "DD-RSH-CAM": {"moments_and_shares": "Hirshfeld's and Voronoi's, in our DFT code", "nearest_atoms_of_the_replaced_atom_Å": {"Si": [2.54, 2.56, 2.6, 2.66, 2.68, 3.14, 3.15], "Mo": [2.56, 2.57, 2.63, 2.64, 2.67]}, "by_charge": {"0": {"no_atom_moved_in_this_functional": true, "nearest_atoms_Å": {"Mo": [2.65, 2.66, 2.7, 2.7, 2.74], "Si": [2.65, 2.66, 2.69, 2.74, 2.75, 3.14, 3.14]}, "guest_off_its_site_Å": 0.01, "largest_move_of_a_host_atom_Å": 0.11, "the_cell's_moment_μB": 0, "highest_filled_orbital": {"eV": -0.37, "percent_on_the_guest": 0}, "lowest_empty_orbital": {"eV": 0.73, "percent_on_the_guest": 1}}}}}, "structure": {"host": {"relaxed_in": "r²SCAN", "relaxed_by": "our DFT code", "cell": {"a": 4.584, "c": 6.577}, "sites": [["Mo", "3c", 0.5, 0, 0], ["Si", "6i", 0.1639, 0.3278, 0]], "starting_structure": "a calculated one from the Materials Project"}, "defect_in_r²SCAN": {"supercell_vectors_Å": [[0.0, -7.94, -6.577], [0.0, -7.94, 6.577], [-9.168, 0.0, -6.577]], "the_16_nearest_atoms_from_the_guest_by_charge_Å": {"0": [["Mo", 1.18, 0.72, 2.26], ["Si", 1.17, -0.68, -2.28], ["Si", -1.19, -0.68, 2.27], ["Mo", -1.19, 0.71, -2.27], ["Si", -0.01, -2.69, 0.0], ["Mo", 2.35, -1.33, 0.0], ["Mo", -2.35, -1.34, 0.01], ["Si", 2.34, 1.41, 0.01], ["Mo", 0.0, 2.74, 0.0], ["Si", -2.36, 1.42, -0.02], ["Si", 1.13, -1.95, 2.19], ["Si", -1.13, -1.95, -2.19], ["Si", -1.16, 2.02, 2.19], ["Si", 1.16, 2.02, -2.19], ["Mo", -1.15, -3.28, 2.2], ["Mo", 1.14, -3.28, -2.2]]}}}, "notes": {"on all the methods": ["Charges from +2 to −2 were calculated, in a supercell of 72 atoms whose images lie 10.3 Å apart. There, at one mean-value k-point, away from Γ, VASP relaxed 30 defect structures with PBEsol, and then, with r²SCAN, the best at each charge that the defect held. A relaxation stops, often at its first step in the second functional, once it is predicted to gain under 4 meV more in the first or 8 meV in the second (16 after its first step), and that gain is counted. One that runs out of steps may have up to 50 meV left. The size correction (after Kumagai and Oba) uses a static permittivity of 47 to 55 by axis. That permittivity may not be converged. Of the structures in PBEsol, 8 began from random distortions, at charges of 0 and −1. Where PBEsol left other forms near the best there, the lowest few were relaxed in r²SCAN too. That stage found no clearly lower state that is counted.", "At a charge of 0, it has 5 Mo at 2.65 to 2.74 Å and 9 Si at 2.65 to 3.20 Å, where Si had 9 Si at 2.55 to 3.20 Å and 5 Mo at 2.57 to 2.67 Å.", "An electron that might trap itself beside it wasn't sought.", "Only the nearest neighbours are listed, so longer bonds may be left out.", "Every value leaves out spin–orbit coupling, which in r²SCAN hardly changes the host's gap.", "The host was relaxed with its symmetry kept. On a coarser k-mesh that both codes took, VASP's gap with the supercell's PAW files differs from our DFT code's in HSE06 by +0.002 eV (+0.4%), and in DD-RSH-CAM by −0.005 eV (−1.4%).", "DD-RSH-CAM's share of exact exchange comes from the electronic permittivity in r²SCAN, and wasn't made self-consistent. Fitted to the screening in the random-phase approximation on r²SCAN's bands, its inverse range is 1.50 Å⁻¹.", "The search can still miss a lower structure. In 91 settled defects of a random sample, twelve further random starting structures at each charge that they held lowered the least energy at some Fermi level by over 0.1 eV in 11, in r²SCAN's first supercell. The median of those falls was 0.4 eV (17% of the gap), and the largest 1.9 eV. Counting unstable charges too, 27 of 424 states fell by over 0.1 eV. This record's values include no such further random structures.", "To scale any error here, 0.1 eV is 19% of this crystal's gap in HSE06. The tests and other runs of ours that the methods' notes cite mostly used earlier builds of the programs."], "on r²SCAN": ["Aligned by the mean electrostatic potential, HSE06's valence-band top lies 0.21 eV below r²SCAN's, and its conduction-band bottom 0.16 eV above r²SCAN's, whose gap is 0.16 eV with the supercell's settings. Unless it is said below, a deep level stays put while those edges move, so its depth changes by that edge's shift.", "With r²SCAN, VASP also relaxed the states that are stable or nearly so in a larger supercell, of 162 atoms whose images lie 13.2 Å apart, and corrected them likewise. That changed their energies by −0.01 eV at 0. In that cell they and the perfect crystal were last relaxed with four k-points in place of one, which by itself changed their energies by up to 0.01 eV. The results include those changes, while the structures are the first cell's. Any other charge takes the change of the nearest one that was repeated. Counting from the valence-band top, the first cell alone gave no level in the gap.", "The defect is neutral at every Fermi level, with no level in the gap. No negative state was found to be stable in the gap (though the crossing (0/−1) lies only 0.34 eV inside the conduction band).", "At a charge of −1 and −2, where it isn't stable, the last carriers may be the band's own, which only so small a cell holds near the defect.", "The chemical potentials rest on energies at 0 K in r²SCAN, by our DFT code, of the elements, the host and any competing phases, each relaxed within its symmetry and searched for lower magnetic states in small cells. Those phases were picked from lists of known and predicted crystals by earlier calculations and learned potentials' estimates, so one may have been missed. Unmeasured cells that seem to be only the host with a little of the guest weren't counted."], "on HSE06": ["Our DFT code then relaxed the perfect cell and three of the defect's structures in HSE06, on the same lattice. The perfect cell's atoms hardly moved. The valence-band top and the gap of 0.54 eV are HSE06's by our DFT code for the crystal's own cell, whose atoms were relaxed likewise, but on a k-mesh and with its symmetry kept. That hardly changed the gap.", "At each structure's end our DFT code searched for a lower electronic state, with the net spin free. The atoms were held in that search, so it can miss a state that is lower only once they have moved. For the states that count it found none more than 0.03 eV lower.", "With r²SCAN, VASP also relaxed the states that are stable or nearly so in a larger supercell, of 162 atoms whose images lie 13.2 Å apart, and corrected them likewise. That changed their energies by −0.01 eV at 0. In that cell they and the perfect crystal were last relaxed with four k-points in place of one, which by itself changed their energies by up to 0.01 eV. HSE06 wasn't run in that cell, and its energies at those charges are given the same changes. Any other charge takes the change of the nearest one that was repeated.", "The defect is neutral at every Fermi level, with no level found in the gap. No positive state was found to be stable in the gap. No negative state was found to be stable in the gap (though the crossing (0/−1) lies only 0.19 eV inside the conduction band).", "Counting from the valence-band top, the study from r²SCAN's energies, in the same gap, has no level in the gap.", "The defect's own relaxation in HSE06 gained 0.00 eV at 0, 0.02 eV at −1 and 0.05 eV at −2."], "on DD-RSH-CAM": ["Our DFT code then relaxed the perfect cell and three of the defect's structures in DD-RSH-CAM, on the same lattice. The perfect cell's atoms hardly moved. The valence-band top and the gap of 0.36 eV are DD-RSH-CAM's by our DFT code for the crystal's own cell, whose atoms were relaxed likewise, but on a k-mesh and with its symmetry kept. That hardly changed the gap. DD-RSH-CAM's share of exact exchange falls from 100% at short range to 4% at long range, which is the inverse of the crystal's electronic permittivity, and is half way between at 0.3 Å. Where a band edge is made of d levels whose shell isn't full, DD-RSH-CAM's gap can be far too wide: by 1 to 3 eV in the monoxides from MnO to NiO (Liu et al., 2020, J. Phys.: Condens. Matter 32, 015502). In our tests it is 0.7 eV too wide in TiO₂, whose shell is empty, and in LiCoO₂, whose cobalt has no moment, it is 6.5 eV where HSE06 gives 4.2.", "At each structure's end our DFT code searched for a lower electronic state, with the net spin free. The atoms were held in that search, so it can miss a state that is lower only once they have moved. For the states that count it found none more than 0.03 eV lower.", "With r²SCAN, VASP also relaxed the states that are stable or nearly so in a larger supercell, of 162 atoms whose images lie 13.2 Å apart, and corrected them likewise. That changed their energies by −0.01 eV at 0. In that cell they and the perfect crystal were last relaxed with four k-points in place of one, which by itself changed their energies by up to 0.01 eV. DD-RSH-CAM wasn't run in that cell, and its energies at those charges are given the same changes. Any other charge takes the change of the nearest one that was repeated.", "The defect is neutral at every Fermi level, with no level found in the gap. No positive state was found to be stable in the gap. No negative state was found to be stable in the gap (though the crossing (0/−1) lies only 0.23 eV inside the conduction band).", "Counting from the valence-band top, the study from r²SCAN's energies, in HSE06's gap of 0.5 eV, has no level in the gap.", "The defect's own relaxation in DD-RSH-CAM gained 0.00 eV at 0, 0.01 eV at −1 and 0.02 eV at −2."]}, "run_times": ["HSE06 single point, with a search for lower states, in our DFT code (72 atoms): 204 s on 8 vCPUs (AMD EPYC).", "HSE06 relaxation, with a search for lower states, in our DFT code, 4 runs (72 atoms): 83 to 1,207 s each on 8 vCPUs (AMD EPYC, Intel Xeon).", "HSE06 band edges of the host in our DFT code, 2 runs (9 atoms): 5 to 23 s each on 16 vCPUs (AMD EPYC, Intel Xeon).", "HSE06 relaxation of the host's own cell in our DFT code (9 atoms): 14 s on 8 vCPUs (AMD EPYC).", "DD-RSH-CAM single point, with a search for lower states, in our DFT code (72 atoms): 238 s on 8 vCPUs (AMD EPYC).", "DD-RSH-CAM relaxation, with a search for lower states, in our DFT code, 4 runs (72 atoms): 83 to 483 s each on 8 vCPUs (AMD EPYC, Intel Xeon).", "DD-RSH-CAM band edges of the host in our DFT code (9 atoms): 10 s on 16 vCPUs (AMD EPYC).", "DD-RSH-CAM relaxation of the host's own cell in our DFT code (9 atoms): 30 s on 8 vCPUs (Intel Xeon).", "DD-RSH-CAM band edges of the host in our DFT code (9 atoms): 13 s on 8 vCPUs (AMD EPYC).", "HSE06 single point of a reference in our DFT code, 2 runs (2 atoms): 7 to 12 s each on 8 vCPUs (AMD EPYC).", "r²SCAN single point, with a search for lower states, in our DFT code, 2 runs (72 atoms): 38 to 143 s each on 8 vCPUs (AMD EPYC, Intel Xeon).", "r²SCAN single point of a reference in our DFT code, 2 runs (2 atoms): 3 to 4 s each on 8 vCPUs (AMD EPYC)."]}